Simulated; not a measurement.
{"formula": "HgPdIr2O6", "space_group": "Cmmm", "property": "electric field gradients and quadrupole couplings", "method": {"name": "r²SCAN", "program": "dft", "known_error": "These runs use's own PAW data, which differ from the ground state's."}, "notes": ["The gradients are for atoms at rest. Vzz is the tensor's principal value of largest size. A coupling is the size of eQVzz/h, for the isotope's tabulated quadrupole moment Q (Stone, IAEA, INDC(NDS)-0833, 2021). A site's number counts its element's sites in the structure's order.", "Spin–orbit coupling is left out, which can move the gradients at and beside Hg and Ir. In our tests it moved some heavy elements' by next to nothing, and Bi's in Bi₂Se₃ by over half.", "We haven't compared a gradient at Hg with measurement, so the known error doesn't cover it."], "caution": "Some of these results are doubtful; see the notes after them.", "values": {"sites": {"Hg": {"Vzz_1e21_V_per_m2": 12.8, "asymmetry": 0.55, "Vzz_axis": "along c", "isotope": "201Hg", "quadrupole_coupling_size_MHz": 120, "highest_NQR_line_MHz": 62.9}, "Pd": {"Vzz_1e21_V_per_m2": null}, "Ir": {"Vzz_1e21_V_per_m2": 10.7, "asymmetry": 0.45, "isotope": "191Ir", "quadrupole_coupling_size_MHz": 212, "highest_NQR_line_MHz": 109}, "O1": {"Vzz_1e21_V_per_m2": 5.09, "asymmetry": 0.04, "isotope": "17O", "quadrupole_coupling_size_MHz": 3.15, "highest_NQR_line_MHz": 0.946}, "O2": {"Vzz_1e21_V_per_m2": -7.53, "asymmetry": 0.11, "isotope": "17O", "quadrupole_coupling_size_MHz": 4.66, "highest_NQR_line_MHz": 1.39}}}, "structure": {"cell": {"a": 7.185, "b": 10.555, "c": 3.122}, "sites": [["Hg", "2a", 0, 0, 0], ["Pd", "2b", 0.5, 0, 0], ["Ir", "4f", 0.25, 0.25, 0.5], ["O", "4j", 0, 0.1831, 0.5], ["O", "8p", 0.2036, 0.3676, 0]], "relaxed_in": "r²SCAN", "starting_structure": "a calculated one from the Open Quantum Materials Database"}, "ground_state": {"method": "r²SCAN", "program": "dft", "energy_above_hull_meV_per_atom": 31, "magnetic_order": "none"}, "notes_on_the_results": {"notes": ["In 10²¹ V/m², Vzz comes out as −6.93 (asymmetry 0.89) at Pd. That isn't given as a value, since it's what is left of large parts that cancel, on which our codes have disagreed.", "The gradient at Ir is less sure than the known error says.", "At Ir, O1 and O2, a coarser mesh of k-points may change the gradient by up to a quarter, or by 0.04 × 10²¹ V/m² where it is small.", "Where the asymmetry is near 1, Vzz's sign and axis say little.", "The remaining notes are on the crystal's structure and ground state.", "Spin–orbit coupling takes the ground state's density of states at the Fermi level from 0.51 to 0.30 per eV per atom. So large a change may come from a sharp peak, and is then unreliable."]}, "run_times": {"this_property": ["r²SCAN single point with electric field gradients (10 atoms, 3,328 k-points): 2.2 min on 4 vCPUs (Intel Xeon).", "r²SCAN single point with electric field gradients on a coarser k-mesh as a check (10 atoms, 1,620 k-points): 65 s on 4 vCPUs (Intel Xeon).", "Together these used 13 vCPU-minutes."]}}